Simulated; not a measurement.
{"formula": "CrNbSe4S", "space_group": "P2_1/m", "property": "electric field gradients and quadrupole couplings", "method": {"name": "r²SCAN+rVV10", "program": "dft", "known_error": "In our tests on 74 crystals, none a known magnet or with a U, 83 quadrupole couplings lay typically 10% from the measured ones, but small ones can be far off, and in four salts with nearly degenerate d orbitals Fe's Mössbauer splittings were mostly 1.6 to 3 times too large."}, "notes": ["The gradients are for atoms at rest. Vzz is the tensor's principal value of largest size. A coupling is the size of eQVzz/h, for the isotope's tabulated quadrupole moment Q (Stone, IAEA, INDC(NDS)-0833, 2021). A site's number counts its element's sites in the structure's order.", "The gradients are those of the magnetic state, whose order, uneven filling of the orbitals or slight distortion can give a site a gradient or an asymmetry that the structure's symmetry forbids. Where it makes a site's atoms differ, the largest is given. An NQR line leaves out the hyperfine field of that order, which would split it.", "The remaining notes are on the crystal's structure and ground state.", "Without a U, r²SCAN+rVV10 can turn an insulating sulfide or selenide with moments into a metal, as r²SCAN did GaV₄S₈ in our tests, though most such metals had no gap in HSE06 either.", "r²SCAN+rVV10 can give a metal moments that are too large, or that the real one lacks, and can choose the wrong order."], "caution": "Some of these results are doubtful; see the notes after them.", "structure": {"cell": {"a": 9.131, "b": 3.5, "c": 10.192, "beta": 115.61}, "sites": [["Cr", "2e", 0.0734, 0.25, 0.387], ["Nb", "2e", 0.7787, 0.25, 0.8745], ["Se", "2e", 0.1381, 0.25, 0.6505], ["Se", "2e", 0.324, 0.25, 0.9855], ["Se", "2e", 0.4609, 0.25, 0.2429], ["Se", "2e", 0.72, 0.25, 0.5886], ["S", "2e", 0.0247, 0.25, 0.1335]], "relaxed_in": "r²SCAN+rVV10", "starting_structure": "a calculated one, made by putting other elements into a structure from the Materials Project or the Crystallography Open Database and relaxing it with the learned potential PET-OMat"}, "values": {"sites": {"Cr": {"Vzz_1e21_V_per_m2": 1.83, "asymmetry": 0.31, "isotope": "53Cr", "quadrupole_coupling_size_MHz": 6.65, "highest_NQR_line_MHz": 3.38}, "Nb": {"Vzz_1e21_V_per_m2": 2.63, "asymmetry": 0.31, "Vzz_axis": "along b", "isotope": "93Nb", "quadrupole_coupling_size_MHz": 20.3, "highest_NQR_line_MHz": 3.36}, "Se1": {"Vzz_1e21_V_per_m2": -5.96, "asymmetry": 0.64}, "Se2": {"Vzz_1e21_V_per_m2": 37.1, "asymmetry": 0.09}, "Se3": {"Vzz_1e21_V_per_m2": 34.0, "asymmetry": 0.12}, "Se4": {"Vzz_1e21_V_per_m2": -9.89, "asymmetry": 0.9}, "S": {"Vzz_1e21_V_per_m2": -2.44, "asymmetry": 0.77, "isotope": "33S", "quadrupole_coupling_size_MHz": 4.09, "highest_NQR_line_MHz": 2.24}}}, "ground_state": {"method": "r²SCAN+rVV10", "program": "dft", "energy_above_hull_meV_per_atom": 0, "magnetic_order": "ferromagnetic", "kind_of_order_is_decided_in_this_method": false}, "notes_on_the_results": {"notes": ["By Löwdin's projections, Nb's d orbitals hold 3.98 electrons, and dxy + dx²−y² − (dxz + dyz)/2 − dz² is +0.06, with z along the axis of Vzz. These counts move charge from anions to cations, so they compare only between sites with like neighbours, and to about 0.03 electron. A positive imbalance makes Vzz more positive, but uneven p orbitals, which aren't counted, often outweigh it.", "At Cr, Se1, Se2, Se3, Se4 and S, a coarser mesh of k-points may change the gradient by up to a quarter, or by 0.04 × 10²¹ V/m² where it is small.", "Where the asymmetry is near 1, Vzz's sign and axis say little.", "The remaining notes are on the crystal's structure and ground state.", "The magnetic order is undecided, since the lowest states are too close to rank with confidence."]}, "run_times": {"this_property": ["r²SCAN+rVV10 single point with electric field gradients, 2 runs (14 atoms, spin-polarised): 47 s (280 k-points) and 97 s (624 k-points) on 16 vCPUs (AMD EPYC).", "r²SCAN+rVV10 single point (14 atoms, 384 k-points, spin-polarised): 1.7 min on 16 vCPUs (AMD EPYC).", "Together these used 66 vCPU-minutes."]}}